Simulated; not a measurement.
{"formula": "FeSnSbO6", "space_group": "P4_2nm", "property": "Bader charges", "method": {"name": "r²SCAN+U (U = 2.5 eV on Fe), with Bader's analysis of the density", "program": "our DFT code", "known_error": "In our tests on over 100 crystals, our DFT code's and VASP's mean charges of an element differed by 0.01 e in the median, and by about 0.3 e at most, in perchlorates, where our DFT code's match a calculation with all the electrons."}, "notes": ["A Bader charge is not an oxidation state: in a salt it's usually smaller, and in an alloy it also counts how the atoms share the space.", "Our own script averages the atoms' charges, and gives any maximum of the density on a bond between two like atoms of a non-metal or metalloid to those atoms.", "The values leave out spin–orbit coupling.", "The remaining notes are on the crystal's structure and ground state.", "In our tests on oxides, the gap in r²SCAN with a U missed measured ones by 0.5 eV on average, and was about as often too wide as too narrow.", "r²SCAN+U can choose the wrong magnetic order, or give one to a crystal that really has none."], "structure": {"cell": {"a": 4.686, "c": 9.366}, "sites": [["Fe", "2a", 0, 0, 0], ["Sn", "2a", 0, 0, 0.3321], ["Sb", "2a", 0, 0, 0.666], ["O", "4c", 0.19, 0.19, 0.8298], ["O", "4c", 0.1994, 0.1994, 0.164], ["O", "4c", 0.195, 0.195, 0.5045]], "relaxed_in": "r²SCAN+U (U = 2.5 eV on Fe)", "starting_structure": "a guess, made by putting other elements into another crystal's structure, and relaxing or resizing it with learned potentials"}, "values": {"mean_charges_e": {"Fe": 2.0, "Sn": 2.62, "Sb": 3.1, "O": -1.29}, "mean_basin_volumes_Å3": {"Fe": 7.6, "Sn": 9.8, "Sb": 8.9, "O": 12.7}}, "ground_state": {"method": "r²SCAN+U", "program": "our DFT code", "energy_above_hull_meV_per_atom": 0, "magnetic_order": "antiferromagnetic"}, "run_times": {"this_property": ["Our DFT code, r²SCAN+U single point with Bader charges (36 atoms, 96 k-points, spin-polarised): 87 s on 16 vCPUs (Intel Xeon)."]}}